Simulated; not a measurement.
{"formula": "AgAlSiS4", "space_group": "I-4", "property": "Pockels effect", "method": {"name": "r²SCAN perturbation theory for χ⁽²⁾, the Raman tensors, the Born charges and the vibrations at Γ, in a clamped cell at 0 K and at low optical frequency", "program": "The DFT code, with our own scripts for combining those by Veithen, Gonze and Ghosez's formula", "known_error": "In our tests on ten bulk crystals with gaps over 1.5 eV in r²SCAN, a main entry was typically 16% from the measured one and 0.6 to 1.3 times it, but three or four times off against films of AlN and GaN, and other entries were rougher."}, "notes": ["r is in Voigt's notation, with x, y and z along a, b and c. Symmetry gives the entries that aren't listed, and all change sign in the inverted crystal.", "Each largest value is over all polarisations of the light and directions of the field. The field's sense, which isn't given, is the one that makes r positive, and its parts' signs follow that.", "A field E changes the refractive index n by −n³rE/2.", "The remaining notes are on the crystal's structure and ground state.", "r²SCAN puts Cu's and Ag's filled d levels too high, so such a compound's gap is typically 0.6 to 1.1 eV too narrow, and can close."], "structure": {"cell": {"a": 5.732, "c": 9.427}, "sites": [["Ag", "2a", 0, 0, 0], ["Al", "2b", 0, 0, 0.5], ["Si", "2c", 0, 0.5, 0.25], ["S", "8g", 0.2057, 0.2527, 0.364]], "relaxed_in": "r²SCAN", "starting_structure": "a calculated one from the Alexandria database"}, "values": {"largest_r_pm_per_V": 2.84, "largest_n3r_pm_per_V": 31.2, "largest_n3r_over_the_permittivity_along_the_field_pm_per_V": 4.24, "of_the_largest_r": {"light_polarised": "at θ = 50° from z and φ = −40° from x", "field": "at θ = 65° from z and φ = −48° from x", "electrons_part_pm_per_V": 1.52, "ions_part_pm_per_V": 1.32, "clamped_permittivity_along_the_field": 7.34, "vibrations_that_give_most": [{"frequency_cm-1": 65, "part_pm_per_V": 0.79, "kinetic_energy": "45% on Ag and 44% on S"}, {"frequency_cm-1": 217, "part_pm_per_V": 0.16, "kinetic_energy": "77% on S and 15% on Si"}, {"frequency_cm-1": 166, "part_pm_per_V": 0.16, "kinetic_energy": "69% on S, 14% on Al and 13% on Ag"}]}, "r_pm_per_V": {"r41": 2.61, "r63": 1.99, "r13": -0.37, "r51": -0.12}, "electrons_parts_pm_per_V": {"r41": 1.28, "r63": 1.27, "r13": -0.75, "r51": -0.76}, "ions_parts_pm_per_V": {"r41": 1.33, "r63": 0.73, "r13": 0.39, "r51": 0.65}, "refractive_indices_for_light_polarised": {"across c": 2.229, "along c": 2.214}}, "ground_state": {"method": "r²SCAN", "program": "dft", "energy_above_hull_meV_per_atom": 7, "magnetic_order": "none"}, "notes_on_the_results": {"notes": ["The electrons' response keeps r²SCAN's own gap, which is about 3.4 eV on its k-mesh, though a mesh can miss the band edges. The cell is clamped, as above its acoustic resonances, so the part that a piezoelectric strain adds is left out.", "The product n³r is largest for about the same light and field as r.", "The ratio of n³r to the clamped permittivity along the field is largest for about the same light and field as r."]}, "run_times": {"this_property": ["r²SCAN DFPT Raman tensors and χ⁽²⁾ with their ground state (7 atoms, 3×3×3 k-mesh, 5×5×5 k-mesh for the density and further k-points of its own for the field's response): 45 s on 16 vCPUs (AMD EPYC).", "r²SCAN DFPT Γ-point phonons, permittivity and Born charges with their ground state (7 atoms, 4×4×4 k-mesh, further k-points of its own for the field's response): 19 s on 16 vCPUs (AMD EPYC).", "Together these used 17 vCPU-minutes."]}}